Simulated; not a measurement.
{"formula": "ScCu9Ga2", "space_group": "R-3m", "property": "plasma frequency and Fermi velocity", "method": {"name": "r²SCAN", "program": "The DFT code and BoltzTraP2 26.3.1", "known_error": "In our tests on 28 metals, its plasma frequencies missed the measured ones by 13% in the median and were mostly too high, most of all in the magnets Fe and FeSn, at 1.7 and 2.6 times the measured."}, "notes": ["BoltzTraP2 interpolated the bands from 2480 irreducible k-points. The sums over the Fermi surface are at 300 K, without spin–orbit coupling. The plasma frequency is Drude's, unscreened. All electrons are taken to have one mean free path λ, which isn't calculated. Correlations that make electrons heavier are left out."], "values": {"plasma_frequency_eV": 5.05, "rms_fermi_velocity_1e5_m_per_s": 5.31, "resistivity_times_mean_free_path_1e-16_ohm_m2": 11.3, "lowest_plasma_frequency_eV": 4.8, "highest_plasma_frequency_eV": 5.51, "resistivity_times_mean_free_path_along_best_axis_1e-16_ohm_m2": 9.44, "resistivity_times_mean_free_path_along_worst_axis_1e-16_ohm_m2": 12.5}, "structure": {"cell": {"a": 4.859, "c": 23.4}, "sites": [["Sc", "3a", 0, 0, 0], ["Cu", "3b", 0, 0, 0.5], ["Cu", "6c", 0, 0, 0.334], ["Cu", "18h", 0.1641, 0.8359, 0.2475], ["Ga", "6c", 0, 0, 0.1409]], "relaxed_in": "r²SCAN", "starting_structure": "a calculated one from the Alexandria database"}, "ground_state": {"method": "r²SCAN", "program": "dft", "energy_above_hull_meV_per_atom": 108, "magnetic_order": "none"}, "notes_on_the_results": {"notes": ["The plasma frequency is 4.80 eV in the ab plane and 5.51 along c, with a root mean square of 5.05. On their own k-mesh, these sums have 0.46 states per eV and atom at the Fermi level.", "The resistivity times λ is 12.5 × 10⁻¹⁶ Ω m² in the ab plane and 9.44 along c, with a harmonic mean of 11.3."]}, "run_times": {"this_property": ["r²SCAN single point with band energies (12 atoms, 256 k-points, bands at 58 k-points): 27 s on 4 vCPUs (Intel Xeon).", "r²SCAN single point with band energies, 12 runs (12 atoms, 256 k-points): from 17 s (bands at 144 k-points) to 45 s (bands at 396 k-points) on 16 vCPUs (Intel Xeon), summing to 6.1 min.", "BoltzTraP2, band interpolation and Boltzmann transport, 5 runs (12 atoms, 8 bands): from 6 s (58 irreducible k-points) to 36 s (2,480 irreducible k-points) on 4 vCPUs (AMD EPYC), summing to 68 s.", "Together these used 1.7 vCPU-hours."]}}